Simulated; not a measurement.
{"formula": "La3Rh4Sb4", "space_group": "Immm", "property": "plasma frequency and Fermi velocity", "method": {"name": "r²SCAN", "program": "The DFT code and BoltzTraP2 26.3.1", "known_error": "In our tests on 28 metals, its plasma frequencies missed the measured ones by 13% in the median and were mostly too high, most of all in the magnets Fe and FeSn, at 1.7 and 2.6 times the measured."}, "notes": ["BoltzTraP2 interpolated the bands from 1013 irreducible k-points. The sums over the Fermi surface are at 300 K, without spin–orbit coupling. The plasma frequency is Drude's, unscreened. All electrons are taken to have one mean free path λ, which isn't calculated. Correlations that make electrons heavier are left out."], "values": {"plasma_frequency_eV": 2.33, "rms_fermi_velocity_1e5_m_per_s": 3.35, "resistivity_times_mean_free_path_1e-16_ohm_m2": 32.3, "lowest_plasma_frequency_eV": 2.15, "highest_plasma_frequency_eV": 2.44, "resistivity_times_mean_free_path_along_best_axis_1e-16_ohm_m2": 28.4, "resistivity_times_mean_free_path_along_worst_axis_1e-16_ohm_m2": 44.1}, "structure": {"cell": {"a": 4.284, "b": 4.474, "c": 27.021}, "sites": [["La", "2a", 0, 0, 0], ["La", "4j", 0.5, 0, 0.3526], ["Rh", "4i", 0, 0, 0.2505], ["Rh", "4j", 0.5, 0, 0.0997], ["Sb", "4i", 0, 0, 0.446], ["Sb", "4j", 0.5, 0, 0.1951]], "relaxed_in": "r²SCAN", "starting_structure": "a calculated one from the Open Quantum Materials Database"}, "ground_state": {"method": "r²SCAN", "program": "dft", "energy_above_hull_meV_per_atom": 13, "magnetic_order": "none"}, "notes_on_the_results": {"notes": ["The plasma frequency is 2.44 eV along b, 2.40 along a and 2.15 along c, with a root mean square of 2.33. On their own k-mesh, these sums have 0.44 states per eV and atom at the Fermi level.", "The resistivity times λ is 28.4 × 10⁻¹⁶ Ω m² along b, 28.6 along a and 44.1 along c, with a harmonic mean of 32.3."]}, "run_times": {"this_property": ["r²SCAN single point with band energies, 7 runs (11 atoms, 200 k-points): from 11 s (bands at 67 k-points) to 39 s (bands at 1,013 k-points) on 16 vCPUs (AMD EPYC), summing to 3.1 min.", "BoltzTraP2, band interpolation and Boltzmann transport, 4 runs (11 atoms, 7 bands): from 4 s (67 irreducible k-points) to 12 s (1,013 irreducible k-points) on 4 vCPUs (Intel Xeon), summing to 28 s.", "Together these used 51 vCPU-minutes."]}}